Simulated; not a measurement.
{"formula": "HfZrO4", "space_group": "P-1", "property": "band gap", "method": {"name": "HSE06, without phonons or spin–orbit coupling, but for the values that name the coupling", "program": "dft"}, "notes": ["HSE06's band edges were sought on its k-mesh, at points where the ground state's bands lie at or near their edges, and where its own levels pointed to a narrower gap. So a place that symmetry doesn't fix is usually taken from those bands, and is only rough.", "The change that spin–orbit coupling makes to the gap is from HSE06 made self-consistent with it.", "Coordinates of k are in the reciprocal axes of the conventional cell."], "structure": {"cell": {"a": 5.134, "b": 5.204, "c": 5.313, "alpha": 89.89, "beta": 80.57, "gamma": 89.85}, "sites": [["Hf", "2i", 0.223, 0.4588, 0.2084], ["Zr", "2i", 0.2246, 0.0427, 0.7095], ["O", "2i", 0.0505, 0.7553, 0.9783], ["O", "2i", 0.052, 0.7404, 0.4781], ["O", "2i", 0.429, 0.1673, 0.3436], ["O", "2i", 0.4319, 0.3343, 0.8448]], "relaxed_in": "r²SCAN", "starting_structure": "an ordered model of a disordered alloy, made by putting other elements into a structure from the Materials Project or the Crystallography Open Database and relaxing it with the learned potential PET-OMat"}, "values": {"band_gap_eV": 5.38, "gap_type": "indirect", "valence_top_at": "Γ", "conduction_bottom_at": "zone-boundary point k = (0.5, 0, 0)", "least_direct_gap_eV": 5.44, "least_direct_gap_at": "near k = (0.45, 0.01, −0.13)", "band_gap_with_spin_orbit_eV": 5.38, "least_direct_gap_with_spin_orbit_eV": 5.44}, "ground_state": {"method": "r²SCAN", "program": "dft", "energy_above_hull_meV_per_atom": 0, "band_gap_eV": 4.31, "band_gap_with_spin_orbit_eV": 4.31, "magnetic_order": "none"}, "notes_on_the_results": {"on_the_method": {"known_error": "In our tests on crystals other than halides to which it gave 4 to 6 eV, HSE06 missed 14 measured band gaps by 0.4 eV on average, nearly always too narrow, and 28 edges of absorption by as much, either way."}}, "run_times": {"this_property": ["HSE06 single point with band energies, 2 runs (12 atoms): 14 s (36 k-points, bands at 2 k-points) and 17 s (48 k-points, bands at 5 k-points) on 16 vCPUs (AMD EPYC).", "HSE06+SOC single point with band energies (12 atoms, 36 k-points, bands at 2 k-points): 1.9 min on 16 vCPUs (AMD EPYC).", "Together these used 38 vCPU-minutes."]}}